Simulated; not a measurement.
{"material": "amorphous SiO₂/largely crystalline HfO₂ with an oxide layer of 75% Ag and 25% Mo", "family": "dipole layers between amorphous silica and largely crystalline hafnia", "design": {"dopant": "Mo", "codopant": "Ag", "share": 75}, "added_cations_1e14_per_cm2": {"Ag": 5.44, "Mo": 1.81}, "method": "Learned potentials made this structure. NEP89 quenched the two films, and PET-MAD relaxed them, and then, with every mass set to 25 u, melted the middle of the stack at 5000 K, held it at 3200 K for 4.5 ps, cooled it to 1400 K in 9 ps and then to 100 K, and relaxed it. r²SCAN at 500 eV (PAW, Γ point, dipole correction) then relaxed it for up to 12 steps, towards 0.12 eV/Å. Atoms tagged 0 stayed where the potentials put them, and those tagged 2 moved as one body. The undoped stacks' and crystalline oxides' values were calculated beforehand in the DFT code, with the same PAW files. A threshold shift is the vacuum step of a blank, which is the same stack with a layer of HfO₂, less this stack's.", "check_against_measurements": "This method missed its check: for six elements, differences between mean shifts were 0.32 V off, where 0.25 was allowed and predicting no change gives 0.44. That supports a large change's direction, and not its size. The other quantities are unchecked. No measured shift was compared for Ag. No measured shift was compared for Mo.", "limits": "There is no silicon channel, gate metal or fixed charge, and the layer was put at the interface by hand. The potentials have no explicit long-range electrostatics. PET-MAD's energies favour large dipoles more than r²SCAN's do, so it probably exaggerates differences between layers. The slab's free faces can set its gap. The melt's height is fixed by an assumed volume for each oxide, which the added thickness mostly repeats.", "note": "This is one small glass. Its step scatters from glass to glass by 0.6 to 1.2 V, depending on the layer, so only the mean of many is a prediction. A state's shares are as the DFT code divides it among the atoms, and another division would give other shares.", "zero_of_the_shifts": "The blank only adds HfO₂ to HfO₂, which should shift nothing, yet its vacuum step lies 0.26 ± 0.05 V from that of the stack with no layer, for an unknown cause. So the zero of these shifts is unsure by about that much, and those from the blank were mostly more negative than the measured ones.", "threshold_shift_of_all_cells_V": {"mean": -0.892, "standard_error": 0.084, "cells": 124, "mean_from_the_stack_with_no_layer": -0.617}, "r2SCAN": {"vacuum_step_hafnia_less_silica_eV": -1.227, "slab_gap_eV": 1.497, "highest_filled_state_shares": {"Si": 0.01, "O": 0.34, "Hf": 0.02, "Ag": 0.63, "Mo": 0.0}, "lowest_empty_state_shares": {"Si": 0.02, "O": 0.37, "Hf": 0.01, "Ag": 0.01, "Mo": 0.59}, "threshold_shift_V": -0.705, "largest_force_left_eV_per_angstrom": 0.315, "dopants": {"Ag": {"effective_coordination_number": 2.7, "oxygen_bond_angstrom": 2.244, "share_of_its_oxygens_on_Si": 0.42, "share_of_its_oxygens_on_Hf": 0.5}, "Mo": {"effective_coordination_number": 4.01, "oxygen_bond_angstrom": 1.796, "share_of_its_oxygens_on_Si": 0.25, "share_of_its_oxygens_on_Hf": 0.38}}, "Si_O_Si_bridges": 45, "oxygens_on_one_Si": 6, "O_O_bonds": 0}, "structure_from_the_learned_potentials": {"cell_angstrom": [10.5, 10.5, 29.0], "elements": "Si O O O O Si Si O O O Si O Si O O Si Si O Si Si O O O O O O O Si O O Si O O O O O O O Si O Si Si O O Si O Si O O O O Si O O O O Si O O O Si O O Si O O Si O O Si Si Si O Hf Hf O O O O O O O O Hf O Hf O O O O O Hf O Hf O Hf O O O O O Hf Hf O O Hf Hf O O O O O Hf Hf O O O O Hf Hf O O O O Hf Hf O O O O Hf Hf O O Hf Hf O Hf Hf O O O Hf O Ag O O O Ag O O O Ag Ag Mo O Mo O Ag Ag O", "tags": "00000101101101110010101010110010110000110110010101101101111000011010010022122212111111222121212112212111221211122211112212211211122222211221221111111111111111111", "positions_angstrom": [[2.89, 8.423, 5.801], [7.888, 6.806, 6.149], [8.286, 2.009, 7.127], [9.665, 8.575, 5.653], [4.387, 8.602, 5.225], [7.936, 3.127, 14.906], [6.776, 9.222, 8.682], [4.184, 3.341, 9.841], [0.1, 4.583, 12.566], [8.072, 8.752, 7.818], [0.174, 9.725, 12.393], [0.21, 5.73, 10.233], [1.938, 3.24, 6.868], [7.303, 0.006, 9.512], [8.38, 6.53, 13.317], [9.116, 5.66, 9.955], [1.843, 8.073, 8.342], [3.144, 2.26, 6.388], [8.263, 7.623, 12.074], [1.388, 6.0, 6.343], [6.233, 2.098, 10.559], [4.971, 0.527, 5.636], [1.678, 9.048, 12.354], [1.742, 9.541, 5.444], [8.526, 4.439, 10.901], [8.966, 5.626, 8.337], [8.419, 6.976, 10.603], [9.4, 3.593, 12.03], [0.643, 9.047, 7.801], [0.4, 2.81, 6.564], [0.317, 1.336, 10.195], [2.182, 4.626, 6.105], [4.089, 7.97, 11.64], [8.596, 3.141, 13.366], [7.006, 9.18, 5.39], [5.868, 2.868, 6.08], [1.496, 6.551, 7.874], [10.315, 5.756, 6.045], [2.465, 7.954, 11.485], [6.042, 8.204, 9.731], [8.16, 8.385, 6.224], [6.765, 0.579, 10.937], [7.758, 0.599, 12.153], [10.125, 0.452, 6.173], [8.85, 5.644, 6.714], [1.928, 1.694, 10.231], [0.329, 9.528, 6.263], [2.125, 8.158, 9.908], [4.987, 1.571, 8.139], [10.053, 2.436, 11.113], [1.945, 6.524, 12.046], [9.874, 1.693, 7.145], [0.071, 10.438, 10.927], [5.398, 10.211, 11.282], [2.157, 7.042, 5.365], [6.733, 8.158, 12.23], [5.514, 8.588, 11.224], [2.181, 4.171, 11.049], [9.497, 8.587, 12.364], [5.635, 9.435, 7.555], [4.702, 1.822, 6.547], [6.578, 3.609, 8.441], [3.113, 8.473, 7.418], [1.114, 5.273, 11.496], [5.048, 8.323, 16.425], [1.97, 3.516, 8.453], [2.575, 3.146, 9.89], [10.328, 1.296, 8.63], [8.047, 4.34, 6.25], [5.502, 2.669, 9.22], [7.188, 3.207, 6.972], [5.518, 9.542, 5.942], [3.528, 2.147, 21.947], [0.027, 0.677, 23.34], [1.757, 7.473, 18.572], [7.023, 2.146, 21.951], [5.272, 4.634, 23.717], [5.278, 7.075, 23.768], [5.282, 8.759, 20.026], [5.279, 9.884, 23.713], [6.96, 3.558, 18.126], [3.372, 8.856, 18.185], [0.06, 8.879, 18.032], [3.562, 10.206, 19.671], [3.614, 3.382, 18.241], [0.008, 4.914, 19.631], [0.024, 4.675, 21.76], [0.022, 7.398, 21.954], [0.032, 9.926, 21.756], [8.42, 4.648, 15.488], [1.78, 9.881, 23.711], [5.305, 7.484, 18.39], [3.525, 4.675, 21.761], [3.509, 4.887, 19.631], [0.025, 2.149, 21.954], [7.034, 4.934, 19.62], [1.722, 3.561, 20.006], [3.526, 7.396, 21.957], [8.773, 4.634, 23.715], [7.026, 6.36, 18.048], [7.03, 7.394, 21.948], [1.618, 2.425, 18.097], [8.784, 7.523, 18.414], [3.469, 6.355, 18.117], [1.78, 1.822, 23.763], [3.528, 0.676, 23.338], [5.36, 2.283, 18.534], [8.771, 7.079, 23.775], [8.835, 8.795, 20.06], [2.23, 2.462, 16.222], [8.771, 3.525, 20.025], [3.532, 9.921, 21.756], [7.026, 5.928, 23.344], [8.774, 3.264, 22.242], [5.282, 0.844, 19.98], [0.066, 6.382, 18.12], [4.078, 0.695, 17.751], [2.532, 9.521, 15.659], [7.024, 0.679, 23.342], [8.775, 8.514, 22.239], [1.771, 6.069, 19.99], [1.773, 4.631, 23.716], [8.779, 9.887, 23.708], [5.316, 3.531, 20.144], [8.755, 2.292, 18.248], [1.775, 8.512, 22.239], [1.735, 8.82, 20.12], [1.904, 0.843, 19.503], [6.326, 3.136, 14.717], [5.273, 1.827, 23.77], [5.274, 3.266, 22.242], [5.278, 8.512, 22.241], [1.769, 7.073, 23.769], [7.026, 9.924, 21.759], [0.021, 5.927, 23.345], [7.073, 10.197, 19.649], [6.224, 6.393, 15.109], [1.776, 3.264, 22.24], [3.522, 5.926, 23.347], [6.992, 1.058, 18.07], [8.773, 1.827, 23.769], [7.027, 4.672, 21.76], [0.06, 10.253, 19.548], [8.805, 0.836, 19.787], [4.271, 2.815, 15.544], [0.004, 0.066, 13.735], [8.762, 6.075, 19.864], [7.11, 8.864, 18.141], [5.907, 2.97, 12.611], [10.451, 3.627, 18.048], [10.463, 1.104, 17.938], [5.271, 6.014, 19.846], [6.51, 0.385, 13.815], [7.779, 10.296, 16.228], [4.064, 9.816, 16.382], [8.643, 7.569, 16.118], [7.894, 6.331, 15.081], [5.024, 0.288, 15.243], [1.135, 1.481, 14.791], [0.025, 9.653, 15.855], [8.534, 2.128, 16.012]]}, "structure_after_r2SCAN": {"cell_angstrom": [10.5, 10.5, 29.0], "elements": "Si O O O O Si Si O O O Si O Si O O Si Si O Si Si O O O O O O O Si O O Si O O O O O O O Si O Si Si O O Si O Si O O O O Si O O O O Si O O O Si O O Si O O Si O O Si Si Si O Hf Hf O O O O O O O O Hf O Hf O O O O O Hf O Hf O Hf O O O O O Hf Hf O O Hf Hf O O O O O Hf Hf O O O O Hf Hf O O O O Hf Hf O O O O Hf Hf O O Hf Hf O Hf Hf O O O Hf O Ag O O O Ag O O O Ag Ag Mo O Mo O Ag Ag O", "tags": "00000101101101110010101010110010110000110110010101101101111000011010010022122212111111222121212112212111221211122211112212211211122222211221221111111111111111111", "positions_angstrom": [[2.89, 8.423, 5.801], [7.888, 6.806, 6.149], [8.286, 2.009, 7.127], [9.665, 8.575, 5.653], [4.387, 8.602, 5.225], [8.145, 3.185, 14.754], [6.776, 9.222, 8.682], [4.205, 3.346, 9.838], [0.138, 4.603, 12.503], [8.072, 8.752, 7.818], [0.173, 9.704, 12.28], [0.251, 5.817, 10.22], [1.938, 3.24, 6.868], [7.294, 0.049, 9.434], [8.354, 6.495, 13.337], [9.156, 5.688, 9.936], [1.843, 8.073, 8.342], [3.144, 2.26, 6.388], [8.276, 7.577, 12.117], [1.388, 6.0, 6.343], [6.266, 2.121, 10.556], [4.971, 0.527, 5.636], [1.683, 9.042, 12.338], [1.742, 9.541, 5.444], [8.622, 4.383, 10.766], [8.966, 5.626, 8.337], [8.401, 6.938, 10.63], [9.486, 3.594, 11.916], [0.643, 9.047, 7.801], [0.4, 2.81, 6.564], [0.384, 1.295, 10.155], [2.182, 4.626, 6.105], [4.123, 8.046, 11.654], [8.597, 3.162, 13.176], [7.006, 9.18, 5.39], [5.868, 2.868, 6.08], [1.496, 6.551, 7.874], [10.315, 5.756, 6.045], [2.51, 7.972, 11.476], [6.064, 8.224, 9.751], [8.16, 8.385, 6.224], [6.845, 0.611, 10.886], [7.942, 0.599, 12.004], [10.125, 0.452, 6.173], [8.85, 5.644, 6.714], [1.998, 1.652, 10.185], [0.329, 9.528, 6.263], [2.162, 8.162, 9.899], [4.987, 1.571, 8.139], [10.184, 2.402, 11.096], [2.038, 6.52, 12.021], [9.874, 1.693, 7.145], [0.12, 10.358, 10.792], [5.484, 10.258, 11.285], [2.157, 7.042, 5.365], [6.766, 8.185, 12.251], [5.564, 8.635, 11.249], [2.191, 4.166, 11.011], [9.527, 8.55, 12.338], [5.635, 9.435, 7.555], [4.702, 1.822, 6.547], [6.578, 3.609, 8.441], [3.113, 8.473, 7.418], [1.162, 5.306, 11.459], [5.606, 8.757, 15.912], [1.97, 3.516, 8.453], [2.601, 3.13, 9.874], [10.328, 1.296, 8.63], [8.047, 4.34, 6.25], [5.519, 2.663, 9.22], [7.188, 3.207, 6.972], [5.518, 9.542, 5.942], [3.973, 2.294, 21.427], [0.472, 0.823, 22.82], [2.22, 7.573, 18.026], [7.468, 2.293, 21.432], [5.718, 4.78, 23.197], [5.723, 7.222, 23.248], [5.704, 8.889, 19.543], [5.724, 10.03, 23.194], [7.405, 3.607, 17.645], [3.904, 8.896, 17.741], [0.499, 8.963, 17.567], [3.992, 10.315, 19.175], [4.04, 3.478, 17.728], [0.446, 5.044, 19.112], [0.469, 4.821, 21.24], [0.467, 7.544, 21.435], [0.478, 10.072, 21.236], [8.617, 4.68, 15.334], [2.225, 10.027, 23.191], [5.71, 7.659, 17.851], [3.97, 4.822, 21.242], [3.97, 5.006, 19.087], [0.47, 2.296, 21.434], [7.49, 5.02, 19.081], [2.173, 3.704, 19.487], [3.971, 7.542, 21.438], [9.218, 4.781, 23.196], [7.533, 6.358, 17.311], [7.475, 7.54, 21.429], [2.025, 2.532, 17.637], [9.273, 7.658, 17.892], [3.913, 6.427, 17.556], [2.225, 1.969, 23.244], [3.973, 0.823, 22.819], [5.784, 2.371, 18.001], [9.217, 7.225, 23.255], [9.304, 8.928, 19.555], [2.463, 2.637, 15.73], [9.202, 3.665, 19.538], [3.977, 10.067, 21.237], [7.471, 6.074, 22.824], [9.219, 3.411, 21.722], [5.688, 0.972, 19.461], [0.523, 6.472, 17.594], [4.42, 0.81, 17.206], [2.75, 9.25, 15.455], [7.47, 0.825, 22.823], [9.22, 8.66, 21.72], [2.234, 6.197, 19.453], [2.218, 4.777, 23.196], [9.225, 10.034, 23.188], [5.751, 3.675, 19.605], [9.194, 2.359, 17.794], [2.22, 8.658, 21.72], [2.182, 8.932, 19.593], [2.343, 0.956, 19.039], [6.536, 3.069, 14.735], [5.718, 1.974, 23.25], [5.72, 3.413, 21.722], [5.724, 8.659, 21.721], [2.214, 7.219, 23.25], [7.471, 10.07, 21.239], [0.466, 6.073, 22.826], [7.486, 10.29, 19.153], [6.238, 6.401, 15.001], [2.221, 3.411, 21.72], [3.968, 6.072, 22.827], [7.389, 1.086, 17.558], [9.219, 1.973, 23.249], [7.472, 4.818, 21.241], [0.496, 10.355, 19.073], [9.216, 0.942, 19.31], [4.426, 3.1, 15.112], [-0.0, 0.181, 13.527], [9.171, 6.205, 19.313], [7.507, 8.842, 17.764], [5.847, 3.1, 12.597], [10.857, 3.717, 17.585], [10.908, 1.191, 17.486], [5.778, 6.168, 19.236], [6.684, 0.58, 13.69], [8.293, 10.267, 15.76], [4.295, 9.96, 15.838], [8.902, 7.792, 15.714], [7.916, 6.349, 15.168], [4.701, 0.473, 14.461], [1.224, 1.652, 14.407], [0.441, 9.667, 15.436], [8.95, 2.15, 15.678]]}, "run_times": ["melt and quench of 2 cells with the learned potential PET-MAD, 64 runs (161 atoms): 1,907 to 6,423 s each on 4 vCPUs (AMD EPYC, Intel Xeon).", "r²SCAN relaxation, 124 runs (161 atoms): 119 to 1,151 s each on 16 vCPUs (AMD EPYC, Intel Xeon).", "HSE06 single point, 4 runs (161 atoms): 482 to 932 s each on 16 vCPUs (AMD EPYC, Intel Xeon)."]}